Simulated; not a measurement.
{"molecule": "La(SH)3", "what": "How tris(sulfanyl)lanthanum ionises, takes up an electron and breaks into ions, in the gas", "formula": "H3LaS3", "ligands": {"SH": "sulfanyl"}, "about": "Each species is calculated as one molecule in vacuum, in its lowest form found. Molecules are chosen to fill series, and some have never been made.", "series": ["The ions of M(SH)3, in the gas", "The ions of LaX3, in the gas", "The ions of LaCp₃₋ₙ(SH)ₙ, in the gas", "The ions of LaCl₃₋ₙ(SH)ₙ, in the gas", "The ions of La(SH)ₙ, in the gas", "Ions by the loss of SH from M(SH)3, in the gas", "Ions by the loss of X from LaX3, in the gas", "Ions by the loss of SH from La(SH)ₙ, in the gas"], "method": {"program": "PySCF 2.15.1, with density fitting. Our own code converges most of its orbitals, by direct minimisation, moves the atoms, and does some of its sums in a faster order.", "structures": "Relaxed in ωB97X-D3(BJ) and def2-TZVP (def2-SVP on C and H past 12 atoms), with core potentials beyond Kr, and with diffuse s and p functions for an anion. Differences of its forces gave the harmonic vibrations. Hirshfeld's charges and spins rest on spherical, spin-restricted Hartree–Fock atoms in their ground configurations, with fractional fillings.", "search": "A neutral's shapes, conformers and spins were searched with the learned potential OrbMol-v2, and then with DFT. Each ion was relaxed in its likely spins, first in def2-SVP, from the neutral's structure, from forms that the potential proposed and, with up to 8 atoms, from stretched and bent ones. It's the lowest form that any start reached, even if its bonds changed. Other isomers weren't searched for, and may lie lower.", "energies": "Differences of single points on those structures, with all electrons and scalar relativity (X2C), in x2c-TZVPPall with diffuse s, p and d functions (on H, x2c-TZVPall with a diffuse s). Each electronic state is the lowest found in ωB97X-D3(BJ), and the other methods start from it. Open shells are unrestricted, and so is a singlet where that was found to lower it. The main method is ωB97M-V, whose VV10 term is added after convergence, and B2GP-PLYP is a double hybrid. Each species has the spin that is lowest in ωB97M-V, unless all three other functionals put another lower. PBE0, and r²SCAN more so, tend to spread a hole or an extra electron too widely, which makes such ions too stable. An anion counts only if it holds its electron, in ωB97M-V and at its own structure, since the energy of one that doesn't depends on the basis.", "CCSD(T)": "On BHandHLYP's determinant of the same state, in x2c-QZVPPall with diffuse s to f functions (on H, x2c-TZVPPall with diffuse s and p). The empty orbitals are cut to the natural ones with fillings over about 10⁻⁴, and MP2 adds the rest. The valence is correlated, with the outer core of groups 1 to 12 and the filled d shell of groups 13 and 14. It isn't extrapolated to a complete basis.", "shared_terms": "Every method's value includes the same spin–orbit shift, from two-component X2C with Boettger's screening, in a split-valence basis, with 30% exact and 70% non-collinear Slater exchange, whose spin part is scaled where a transition metal's spin would otherwise change. In tests that scaling itself lowered a state by up to 0.14 eV (2% of an ionisation energy), and which states had it isn't recorded. The shift can also miss much of a degenerate level's lowering, which matters most in small radicals of heavy metals. Adiabatic values and thresholds are for 0 K, with the same unscaled zero-point energies. Vertical ones have none. An affinity is positive where the anion lies below the neutral.", "neutrals_whose_search_was_refined_in_PBE0-D3(BJ)_in_dft": ["La(SH)3", "La(SH)2", "SH"]}, "checks_against_measurements": ["On 24 measured vertical ionisation energies of transition metals' compounds (d⁰ and d¹⁰ halides and oxides, metallocenes and two carbonyls), ωB97M-V is off by a mean of 0.22 eV (2.3%), which passes the limit of 5% that was set beforehand, as do its trends. It had no case like this one, so this counts as unchecked.", "On 23 measured adiabatic ionisation energies of transition metals' compounds (small oxides, carbonyls, Cp compounds and three monofluorides), ωB97M-V is off by a mean of 0.22 eV (2.9%), which passes the limit of 5% that was set beforehand, as do its trends. It had no case like this one, so this counts as unchecked.", "On 36 measured adiabatic electron affinities of transition metals' compounds (mostly oxides and carbonyls, with only two halides), ωB97M-V is off by a mean of 0.20 eV (9.8%), which passes the limit of 12% that was set beforehand, as do its trends. It had no case like this one, so this counts as unchecked.", "On 14 measured vertical detachment energies (two thirds of them of metal halides' closed-shell anions), ωB97M-V is off by a mean of 0.13 eV (2.7%), but that is too few to judge. It gave no value for 1 more. Its mean signed error is -2.0%, and its largest is 0.22 eV. Its differences between related molecules are 17% off, and 5 of the 5 that are clearly not zero have the right sign. The other methods' mean errors are PBE0-D3(BJ) 11.1% on 14, r²SCAN-D4 15.0% on 14, B2GP-PLYP-D3(BJ) 5.4% on 14, CCSD(T) 1.2% on 14.", "On 16 measured thresholds of dissociative ionisation (of halomethanes, three hydrides and three carbonyls), ωB97M-V is off by a mean of 0.25 eV (2.1%), which passes the limit of 3% that was set beforehand, as do its trends. It had no case like this one, so this counts as unchecked.", "Vertical affinities and the other thresholds have no check of their own."], "check_of_the_search": "120 of these molecules, of up to 25 atoms, were drawn at random and calculated again from other starts, with twice the search. Of 63 main-group ones, 59 kept their ionisation energies and adiabatic affinity within 0.05 eV (about 0.5% of an ionisation energy), and in 1 a value changed by over 0.2 eV or only one search found the ion. Of 57 with a transition metal, 54 kept their ionisation energies and adiabatic affinity within 0.05 eV (about 0.5% of an ionisation energy), and in none a value changed by over 0.2 eV or only one search found the ion.", "check_in_a_second_code": "Psi4 1.11 repeated ωB97M-V's single points for 56 small molecules drawn at random, from its own first guess and with no search for the electronic state. Of 99 adiabatic ionisation energies and affinities, 88 agree within 0.02 eV (about 0.2% of an ionisation energy, or 1% of an affinity), and 9 differ by over 0.1 eV. In 8 of those Psi4's total energies are the higher, as they would be if it stopped in a higher state. The median difference is 0.3 meV. ", "doubts": ["Some of these results are doubtful; see the notes after them."], "ionisation": {"vertical_ionisation_energy": {"eV": {"ωB97M-V": 9.54, "PBE0-D3(BJ)": 8.93, "r²SCAN-D4": 8.67, "B2GP-PLYP-D3(BJ)": 9.21, "CCSD(T)": 9.47}, "agreement": "They agree on its sign, and span 0.87 eV (9% of ωB97M-V's).", "of_which_eV": {"spin–orbit": 0.0}}, "adiabatic_ionisation_energy": {"eV": {"ωB97M-V": 8.41, "PBE0-D3(BJ)": 8.21, "r²SCAN-D4": 8.16, "B2GP-PLYP-D3(BJ)": 8.32, "CCSD(T)": 8.46}, "agreement": "They agree on its sign, and span 0.30 eV (4% of ωB97M-V's).", "of_which_eV": {"zero-point": 0.03, "spin–orbit": 0.02}}, "the_ion's_relaxation_from_the_neutral's_structure_in_ωB97M-V_eV": -1.18, "the_orbital_that_is_emptied_in_ωB97M-V": {"percent_on": {"S 3p": 98}, "rms_radius_Å": 2.9, "without_that_electron_it_is_a": "doublet"}}, "attachment": {"vertical_electron_affinity": {"eV": {"ωB97M-V": 1.01, "PBE0-D3(BJ)": 1.12, "r²SCAN-D4": 1.15, "B2GP-PLYP-D3(BJ)": 1.12, "CCSD(T)": 1.18}, "agreement": "They agree on its sign, and span 0.17 eV (17% of ωB97M-V's).", "of_which_eV": {"spin–orbit": 0.0}}, "adiabatic_electron_affinity": {"eV": {"ωB97M-V": 1.21, "PBE0-D3(BJ)": 1.29, "r²SCAN-D4": 1.34, "B2GP-PLYP-D3(BJ)": 1.3, "CCSD(T)": 1.37}, "agreement": "They agree on its sign, and span 0.16 eV (13% of ωB97M-V's).", "of_which_eV": {"zero-point": 0.03, "spin–orbit": -0.01}}, "anion's_vertical_detachment_energy": {"eV": {"ωB97M-V": 1.51, "PBE0-D3(BJ)": 1.64, "r²SCAN-D4": 1.66, "B2GP-PLYP-D3(BJ)": 1.62, "CCSD(T)": 1.66}, "agreement": "They agree on its sign, and span 0.15 eV (10% of ωB97M-V's).", "of_which_eV": {"spin–orbit": 0.0}}, "the_ion's_relaxation_from_the_neutral's_structure_in_ωB97M-V_eV": -0.19, "the_extra_electron's_orbital_in_the_relaxed_anion_in_ωB97M-V": {"percent_on": {"La 5d": 49, "La 6s": 38, "beyond the free atoms' filled and partly filled shells": 10}, "rms_radius_Å": 2.4, "without_that_electron_it_is_a": "singlet"}}, "breaking": {"a_threshold_is": "The least energy that an electron has to bring, for two parts at rest in their lowest forms. An ion can appear later than that, since no barrier or rate of breaking is calculated, and attachment happens only at the molecule's resonances, which aren't calculated either. A negative threshold means that the step gives out energy. To break a bond into neutrals or an ion pair, an electron usually has to excite the molecule first, which can take several eV more than the energy given. Only the breaks that are listed were calculated, and another, such as one within a ligand or the loss of H2 or HX, may need less.", "breaks": [{"parts": [{"species": "La(SH)2", "name": "bis(sulfanyl)lanthanum", "spins": {"La(SH)2": "doublet", "La(SH)2⁺": "singlet", "La(SH)2⁻": "singlet"}, "in_ωB97M-V_eV": {"adiabatic ionisation energy": 5.55, "adiabatic electron affinity": 1.32}}, {"species": "SH", "name": "sulfanyl radical", "spins": {"SH": "doublet", "SH⁺": "triplet", "SH⁻": "singlet"}, "in_ωB97M-V_eV": {"adiabatic ionisation energy": 10.39, "adiabatic electron affinity": 2.27}}], "thresholds": [{"bond dissociation energy at 0 K": "La(SH)3 → La(SH)2 + SH", "eV": {"ωB97M-V": 4.15, "PBE0-D3(BJ)": 4.0, "r²SCAN-D4": 3.97, "B2GP-PLYP-D3(BJ)": 4.0, "CCSD(T)": 4.05}, "agreement": "They agree on its sign, and span 0.18 eV (4% of ωB97M-V's).", "of_which_eV": {"zero-point": -0.06, "spin–orbit": 0.01}}, {"dissociative ionisation": "e⁻ + La(SH)3 → La(SH)2⁺ + SH + 2 e⁻", "eV": {"ωB97M-V": 9.7, "PBE0-D3(BJ)": 9.62, "r²SCAN-D4": 9.59, "B2GP-PLYP-D3(BJ)": 9.61, "CCSD(T)": 9.68}, "agreement": "They agree on its sign, and span 0.11 eV (1% of ωB97M-V's).", "of_which_eV": {"zero-point": -0.05, "spin–orbit": -0.01}, "dissociation_energy_of_La(SH)3⁺_into_these_in_ωB97M-V_eV": 1.29}, {"dissociative ionisation": "e⁻ + La(SH)3 → La(SH)2 + SH⁺ + 2 e⁻", "eV": {"ωB97M-V": 14.54, "PBE0-D3(BJ)": 14.36, "r²SCAN-D4": 14.34, "B2GP-PLYP-D3(BJ)": 14.29, "CCSD(T)": 14.4}, "agreement": "They agree on its sign, and span 0.25 eV (2% of ωB97M-V's).", "of_which_eV": {"zero-point": -0.07, "spin–orbit": 0.03}, "dissociation_energy_of_La(SH)3⁺_into_these_in_ωB97M-V_eV": 6.13}, {"dissociative attachment": "e⁻ + La(SH)3 → La(SH)2⁻ + SH", "eV": {"ωB97M-V": 2.83, "PBE0-D3(BJ)": 2.87, "r²SCAN-D4": 3.03, "B2GP-PLYP-D3(BJ)": 2.72, "CCSD(T)": 2.6}, "agreement": "They agree on its sign, and span 0.43 eV (15% of ωB97M-V's).", "of_which_eV": {"zero-point": -0.07, "spin–orbit": 0.01}, "dissociation_energy_of_La(SH)3⁻_into_these_in_ωB97M-V_eV": 4.04}, {"dissociative attachment": "e⁻ + La(SH)3 → La(SH)2 + SH⁻", "eV": {"ωB97M-V": 1.89, "PBE0-D3(BJ)": 1.81, "r²SCAN-D4": 1.76, "B2GP-PLYP-D3(BJ)": 1.82, "CCSD(T)": 1.81}, "agreement": "They agree on its sign, and span 0.13 eV (7% of ωB97M-V's).", "of_which_eV": {"zero-point": -0.06, "spin–orbit": 0.03}, "dissociation_energy_of_La(SH)3⁻_into_these_in_ωB97M-V_eV": 3.1}, {"ion pair": "e⁻ + La(SH)3 → La(SH)2⁺ + SH⁻ + e⁻", "eV": {"ωB97M-V": 7.43, "PBE0-D3(BJ)": 7.43, "r²SCAN-D4": 7.38, "B2GP-PLYP-D3(BJ)": 7.44, "CCSD(T)": 7.43}, "agreement": "They agree on its sign, and span 0.06 eV (1% of ωB97M-V's).", "of_which_eV": {"zero-point": -0.05, "spin–orbit": 0.02}}]}], "notes": ["In ωB97M-V the lowest dissociative ionisation here is e⁻ + La(SH)3 → La(SH)2⁺ + SH + 2 e⁻, at 9.70 eV. It's the lowest in the other methods too.", "In ωB97M-V the lowest dissociative attachment here is e⁻ + La(SH)3 → La(SH)2 + SH⁻, at 1.89 eV. It's the lowest in the other methods too."]}, "structures": [{"species": "La(SH)3", "spin": "singlet", "in_ωB97X-D3(BJ)": {"parts": [{"part": "La", "count": 1, "Hirshfeld_charge_e": 0.85}, {"part": "SH", "count": 3, "distances_Å": {"La–S": 2.685}, "Hirshfeld_charge_e": -0.28}], "angles_degrees": {"S–La–S": [120]}, "zero_point_energy_eV": 0.687, "harmonic_wavenumbers_cm⁻¹": "15 60 65 191 212 216 292 322 322 365 425 428 2720 2721 2722", "atoms_Å": "La 0.000 0.000 0.000; S 1.183 2.319 0.657; H 2.307 1.679 1.020; S 1.349 -2.309 0.248; H 0.287 -3.008 -0.185; S -2.524 -0.004 -0.918; H -2.601 1.331 -0.792"}}, {"species": "La(SH)3⁺", "spin": "doublet", "⟨S²⟩_in_ωB97M-V": 0.76, "starts_relaxed": {"by the learned potential": 28, "by DFT": 7}, "in_ωB97X-D3(BJ)": {"parts": [{"part": "La", "count": 1, "Hirshfeld_charge_e": 1.08, "Hirshfeld_spin": 0.01}, {"part": "SH", "count": 2, "distances_Å": {"La–S": 2.736}, "Hirshfeld_charge_e": 0.03, "Hirshfeld_spin": 0.48}, {"part": "SH", "count": 1, "distances_Å": {"La–S": 2.589}, "Hirshfeld_charge_e": -0.14, "Hirshfeld_spin": 0.0}], "angles_degrees": {"S–La–S": [61, 99, 103]}, "zero_point_energy_eV": 0.716, "harmonic_wavenumbers_cm⁻¹": "64 68 93 186 240 305 320 332 357 404 462 533 2704 2740 2744", "atoms_Å": "La 0.000 0.000 0.000; S 2.503 0.824 0.736; H 2.368 0.765 2.069; S 1.805 -1.879 0.861; H 2.352 -2.034 -0.355; S 0.330 0.005 -2.568; H 1.629 0.307 -2.376"}}, {"species": "La(SH)3⁻", "spin": "doublet", "⟨S²⟩_in_ωB97M-V": 0.75, "starts_relaxed": {"by the learned potential": 28, "by DFT": 7}, "in_ωB97X-D3(BJ)": {"parts": [{"part": "La", "count": 1, "Hirshfeld_charge_e": 0.23, "Hirshfeld_spin": 0.89}, {"part": "SH", "count": 1, "distances_Å": {"La–S": 2.76}, "Hirshfeld_charge_e": -0.4, "Hirshfeld_spin": 0.02}, {"part": "SH", "count": 2, "distances_Å": {"La–S": 2.749}, "Hirshfeld_charge_e": -0.41, "Hirshfeld_spin": 0.05}], "angles_degrees": {"S–La–S": [110, 116, 121]}, "zero_point_energy_eV": 0.657, "harmonic_wavenumbers_cm⁻¹": "45 57 62 116 131 161 253 259 273 407 427 450 2622 2625 2716", "atoms_Å": "La 0.000 0.000 0.000; S 1.750 -2.071 0.518; H 2.706 -1.132 0.611; S -2.635 -0.477 0.623; H -2.735 -0.511 -0.725; S 1.169 2.415 0.584; H 1.195 2.498 -0.766"}}], "notes_on_the_results": {"doubts": ["The methods disagree on the spin of La(SH)2⁻: the triplet is lower in r²SCAN-D4, by up to 0.07 eV. The relaxed La(SH)2⁻ is taken as the singlet in every method."]}, "run_times": ["ωB97X-D3(BJ) relaxations of a neutral species, with its vibrations, and its single points in four functionals and with spin–orbit coupling, and its ions at that structure, its Hartree–Fock orbitals and its dipole in small fields, in PySCF (7 atoms): 430 s on 8 vCPUs (Intel Xeon).", "CCSD(T) in a quadruple-zeta basis, in PySCF, 9 runs (5 to 7 atoms): 134 to 1,718 s each on 8 vCPUs (AMD EPYC).", "search over the ions' shapes, conformers and spins, with the learned potential OrbMol-v2, 2 runs (5 to 7 atoms): 26 to 31 s each on 4 vCPUs (AMD EPYC).", "ωB97X-D3(BJ) relaxations of a cation, with its vibrations, and its single points in four functionals and with spin–orbit coupling, in PySCF (7 atoms): 770 s on 8 vCPUs (AMD EPYC).", "ωB97X-D3(BJ) relaxations of an anion, with its vibrations, and its single points in four functionals and with spin–orbit coupling, in PySCF (7 atoms): 720 s on 8 vCPUs (AMD EPYC).", "ωB97X-D3(BJ) relaxations of a neutral species, with its vibrations, and its single points in four functionals and with spin–orbit coupling, and its ions at that structure, its Hartree–Fock orbitals and its dipole in small fields, in PySCF, 2 runs (2 to 5 atoms): 40 to 916 s each on 4 vCPUs (AMD EPYC).", "ωB97X-D3(BJ) relaxations of a cation, with its vibrations, and its single points in four functionals and with spin–orbit coupling, in PySCF, 2 runs (2 to 5 atoms): 25 to 434 s each on 4 vCPUs (AMD EPYC).", "ωB97X-D3(BJ) relaxations of an anion, with its vibrations, and its single points in four functionals and with spin–orbit coupling, in PySCF, 2 runs (2 to 5 atoms): 28 to 849 s each on 4 vCPUs (AMD EPYC).", "CCSD(T) in a quadruple-zeta basis, in PySCF, 3 runs (2 atoms): 8 to 18 s each on 4 vCPUs (AMD EPYC)."]}